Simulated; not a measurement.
{"formula": "La3Ga5HfO14", "space_group": "P321", "property": "Seebeck coefficient against doping and temperature", "of": {"carriers": "holes"}, "method": {"name": "Boltzmann equation at a constant relaxation time, on HSE06's bands with spin–orbit coupling, as our own script fitted them to its levels and r²SCAN's", "program": "The DFT code and BoltzTraP2 26.3.1", "known_error": "In our only tests with gaps over 1 eV in r²SCAN, on three oxides and TiCoSb, whose gaps reach 2.2 eV, it fell short of all 14 measured coefficients, typically by a third."}, "notes": ["BoltzTraP2 interpolated the bands from 88 k-points that symmetry leaves distinct, and misses further points near the edges by about 3 meV.", "Each mass is that of one parabolic band with as many holes and the same conductivity or Seebeck coefficient.", "The values without an axis are for grains of all orientations side by side.", "While one sign of carrier conducts, the coefficient depends on how the relaxation time changes with energy, and not on its length. The second set of values has scattering in proportion to the density of states, which in doped crystals missed measurements by more, nearly always falling short, and sometimes had the wrong sign.", "Doping only moves the Fermi level in the static crystal's bands, which is crude at 10²¹ per cm³. Phonon drag and polarons are left out, and whether the crystal can be so doped or so heated isn't calculated.", "The remaining notes are on the crystal's structure and ground state.", "The gap in r²SCAN is typically 20 to 30% too narrow, by our tests."], "caution": "Some of these results are doubtful; see the notes after them.", "structure": {"cell": {"a": 8.297, "c": 5.16}, "sites": [["La", "3e", 0.4264, 0, 0], ["Ga", "2d", "1/3", "2/3", 0.469], ["Ga", "3f", 0.7536, 0, 0.5], ["Hf", "1a", 0, 0, 0], ["O", "2d", "1/3", "2/3", 0.8185], ["O", "6g", 0.0829, 0.2281, 0.7568], ["O", "6g", 0.1469, 0.6879, 0.3034]], "relaxed_in": "r²SCAN", "starting_structure": "a calculated one from the Materials Project"}, "values": {"net_doping_per_cm3": [1e+18, 1e+19, 1e+20, 1e+21], "seebeck_coefficient_microvolt_per_K": {"300 K": [739, 540, 344, 152], "600 K": [797, 598, 400, 202], "900 K": [829, 631, 432, 233]}, "seebeck_coefficient_with_scattering_by_density_of_states_microvolt_per_K": {"300 K": [636, 439, 250, 104], "600 K": [747, 548, 351, 161], "900 K": [794, 595, 397, 201]}, "seebeck_coefficient_by_axis_microvolt_per_K": {"a": {"300 K": [737, 539, 344, 168], "600 K": [814, 616, 418, 221], "900 K": [844, 646, 447, 248]}, "c": {"300 K": [740, 542, 343, 142], "600 K": [783, 585, 386, 185], "900 K": [815, 617, 418, 219]}}, "conductivity_over_relaxation_time_1e18_per_ohm_m_s": {"300 K": [0.0072, 0.072, 0.71, 6.4], "600 K": [0.0047, 0.047, 0.47, 4.3], "900 K": [0.0033, 0.033, 0.33, 3.0]}, "conductivity_over_relaxation_time_by_axis_1e18_per_ohm_m_s": {"a": {"300 K": [0.0044, 0.044, 0.43, 3.8], "600 K": [0.0031, 0.031, 0.31, 2.9], "900 K": [0.0024, 0.024, 0.24, 2.2]}, "c": {"300 K": [0.013, 0.13, 1.3, 12], "600 K": [0.0078, 0.078, 0.77, 6.9], "900 K": [0.0051, 0.051, 0.51, 4.6]}}, "fermi_level_below_the_valence_band_top_eV": {"300 K": [-0.15, -0.09, -0.03, 0.04], "600 K": [-0.37, -0.25, -0.13, -0.01], "900 K": [-0.61, -0.43, -0.26, -0.07]}, "conductivity_mass_in_electron_masses": {"300 K": [3.9, 3.9, 4.0, 4.4], "600 K": [6.0, 6.0, 6.1, 6.6], "900 K": [8.6, 8.6, 8.7, 9.3]}, "seebeck_mass_in_electron_masses": {"300 K": [6.7, 6.7, 6.7, 6.2], "600 K": [5.2, 5.2, 5.2, 4.9], "900 K": [4.5, 4.5, 4.5, 4.3]}, "highest_power_factor_over_relaxation_time_1e10_W_per_m_K2_s": {"300 K": 15, "600 K": 17, "900 K": 16}, "doping_at_that_power_factor_per_cm3": {"300 K": 7e+20, "600 K": 1e+21, "900 K": 1e+21}, "seebeck_coefficient_at_that_power_factor_microvolt_per_K": {"300 K": 181, "600 K": 202, "900 K": 233}, "gap_of_these_bands_eV": 5.56}, "ground_state": {"method": "r²SCAN", "program": "dft", "energy_above_hull_meV_per_atom": 2, "magnetic_order": "none"}, "notes_on_the_results": {"notes": ["The bands are r²SCAN's, corrected by a fit to HSE06's own levels at 36 k-points. Near the edges the fit misses a point that is left out of it by about 5 meV, on average.", "The bands have a gap of 5.56 eV, against a gap of 4.51 eV in r²SCAN with spin–orbit coupling. HSE06 places f bands only roughly, so these results would be unreliable if the narrow f bands of La lay near a band edge, which this calculation doesn't tell.", "Within 0.3 eV of their top, the valence bands have maxima at A (one valley), at a point near k = (0.22, 0.05, 0) (one valley, in one spin–orbit branch, 0.03 eV lower), at Γ (one valley, in one spin–orbit branch, 0.04 eV lower), at A (one valley, 0.04 eV lower) and further off at other points. Here k is in the reciprocal axes of the conventional cell. Valleys with a barrier of under 15 meV between them count as one. Where the coupling parts the spins, a valley that is named for a point may lie beside it.", "The highest power factor is sought among the dopings of 10¹⁷ to 10²¹ per cm³ that give the coefficient the carriers' own sign, and leave the Fermi level within 0.5 eV of the gap. At 600 and 900 K it is still rising at one of those limits."]}, "run_times": {"this_property": ["r²SCAN+SOC single point with band energies, 6 runs (23 atoms, 36 k-points): from 16 s (bands at 7 k-points) to 64 s (bands at 36 k-points) on 16 vCPUs, summing to 3.9 min.", "Gaussian-process model of a hybrid's correction to the bands, 3 runs: 1 to 2 s each on 4 vCPUs (Intel Xeon), summing to 4 s.", "HSE06+SOC single point with band energies, 5 runs (23 atoms, 16 k-points, bands at 6 k-points, light settings): 2.5 to 7.5 min each on 32 vCPUs, summing to 25 min.", "BoltzTraP2, band interpolation and Boltzmann transport (23 atoms, 40 bands, 88 irreducible k-points): 9 s on 4 vCPUs (Intel Xeon).", "BoltzTraP2, band interpolation and search for valleys (23 atoms, 40 bands, 88 irreducible k-points): 2 s on 4 vCPUs (Intel Xeon).", "Together these used 15 vCPU-hours."]}}